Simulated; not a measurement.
{"subject": "Segregation of Ag to the coincidence interface of Cu(111) with N-terminated wurtzite AlN(000-1)", "series": ["Guests at the coincidence interface of Cu(111) with N-terminated wurtzite AlN(000-1), in which the guest changes", "Ag at the interfaces of Cu (fcc), in which the other material or the faces that meet changes"], "method": "Plane-wave PAW r²SCAN, at a cutoff of 510 eV, with no spin–orbit coupling, zero-point energy or entropy. The periodic cell has 160 sites and one guest for every 0.72 nm² of the interface, 9.1 Å from its images. Its size is fixed, and its second interface, whose atoms are held, is 14.5 Å away across the Cu. The learned potential PET-MAD proposed forms at the interface from 24 starts. r²SCAN relaxed 8 of those forms, mostly the likeliest to be lowest. The perfect crystal, in a cell of 108 sites, was searched likewise. The starts had the guest both on sites and in holes, and an atom that it replaces goes to the perfect crystal. A guest beside a vacancy wasn't tried, and a large one may lie lower there. Nor was it tried on the sites of the AlN or inside that, where it may lie lower. Relaxations ran to 0.015 eV/Å, looser than the program's default, on 6 k-points with a Gaussian smearing of 0.25 eV. Each energy is a single point on 34 k-points, at a smearing of 0.15 eV, with a search for lower electronic states, extrapolated to no smearing. In those the program solves a few k-points and interpolates to the rest, which isn't its default, and the search's trials take a coarser mesh. The other cells' meshes are about as dense. The other methods are such single points on r²SCAN's lowest structures, scaled to their own volume of Cu: PBEsol (480 eV, lengths × 0.9964) and RPBE (480 eV, lengths × 1.0269). Neighbours are an element's atoms up to 1.25 times as far as its nearest. A segregation energy is a form's energy less that of the guest's lowest form in the perfect crystal, so a negative one means that the interface binds it. Whether the guest would dissolve or precipitate isn't tested.", "known_errors": "In our tests on 6 cases at interfaces, twice the area moved the lowest segregation energy by 0.04 eV on average (8% of the mean size, and at most 0.11 eV), and the change in the work of separation by 0.07 eV on average (8% of the mean size, and at most 0.18 eV). Harder searches on other potentials found a form over 0.05 eV lower, in the bulk or at the interface, in none of 20 random cases, and on the faces in 4 of 20. None of those tests had a compound wire or SiO2. ", "lab_check": "Too few measurements could be compared to pass or fail our segregation energies at interfaces. Against the only one, a loosely measured enthalpy at Al's interface with Al₂O₃, r²SCAN bound the guest too weakly, by 57% of the measured size.", "clean_interface": {"method": "r²SCAN", "surface_cells_of_wire_and_partner": [13, 9], "angle_between_their_shortest_lattice_vectors_deg": 13.9, "wire_strain_percent": 0, "partner_principal_strains_percent": [-2.2, -2.2], "wire_thickness_A": 14.5, "partner_thickness_A": 10.3, "wire_atoms_in_a_full_layer": 13, "wire_atoms_added_at_the_interface": -3, "wires_outer_layers": [{"atoms": 10, "spacing_from_the_partners_first_layer_A": 1.85}], "pairs_across_the_interface": {"Cu-Al": {"shortest_A": 2.76, "within_3.04_A": {"pairs_per_nm2": 25.0, "mean_A": 2.9}}, "Cu-N": {"shortest_A": 1.92, "within_2.44_A": {"pairs_per_nm2": 16.7, "mean_A": 2.06}}}, "work_of_separation_J_m2": 4.02, "parted_face": "The faces keep the interface's own arrangement or number of atoms, so they aren't both perfect.", "work_of_adhesion_against_a_perfect_face_J_m2": 3.29, "work_of_parting_one_layer_within_the_wire_J_m2": 3.4, "found_by": "learned potentials' searches over translations and the number of the wire's atoms, with the lowest forms relaxed in r²SCAN. The orientation and termination were chosen, and the interface was kept sharp."}, "doubts": ["Some of these results are doubtful; see the notes after them."], "in_the_perfect_crystal": [{"form": "in place of Cu", "r²SCAN": {"site_without_the_guest": {"neighbours": "12 Cu at a mean 2.53 Å", "Voronoi_volume_A3": 11.4}, "guest_to_neighbours_A": {"Cu": [2.59, 2.59, 2.59, 2.59, 2.59, 2.59, 2.59, 2.59, 2.59, 2.59, 2.59, 2.59]}, "guest_Voronoi_volume_A3": 12.3, "largest_move_of_the_host_A": 0.06, "guest_Bader_charge_e": -0.17, "guest_Hirshfeld_moment_muB": 0.0}, "PBEsol": {"guest_Hirshfeld_moment_muB": 0.0}, "RPBE": {"guest_Hirshfeld_moment_muB": 0.0}}], "at_the_interface": [{"form": "in place of Cu, 2.9 Å from the plane (the tightest site)", "such_places_per_nm2": 1.39, "r²SCAN": {"site_without_the_guest": {"neighbours": "12 Cu at a mean 2.52 Å", "Voronoi_volume_A3": 11.3}, "guest_off_that_site_A": 0.56, "guest_to_neighbours_A": {"Cu": [2.62, 2.62, 2.62, 2.67, 2.67, 2.67, 2.79, 2.79, 2.8, 2.97, 2.97, 2.97]}, "guest_Voronoi_volume_A3": 16.1, "largest_move_of_the_host_A": 0.89, "guest_Bader_charge_e": -0.02, "guest_Hirshfeld_moment_muB": 0.0, "segregation_energy_eV": -0.35}, "PBEsol": {"guest_Hirshfeld_moment_muB": 0.0}, "RPBE": {"guest_Hirshfeld_moment_muB": 0.0}}, {"form": "in place of Cu, 2.9 Å from the plane", "such_places_per_nm2": 4.17, "r²SCAN": {"site_without_the_guest": {"neighbours": "11 Cu at a mean 2.52 Å", "Voronoi_volume_A3": 11.9}, "guest_to_neighbours_A": {"Cu": [2.56, 2.58, 2.58, 2.6, 2.62, 2.63, 2.69, 2.7, 2.74, 2.77, 2.79]}, "guest_Voronoi_volume_A3": 14.3, "largest_move_of_the_host_A": 0.47, "guest_Bader_charge_e": -0.09, "guest_Hirshfeld_moment_muB": 0.0, "segregation_energy_eV": -0.31}}, {"form": "in place of Cu, 0.8 Å from the plane", "such_places_per_nm2": 1.39, "r²SCAN": {"site_without_the_guest": {"neighbours": "3 N at a mean 2.41 Å, 6 Cu at a mean 2.50 Å and 3 Al at a mean 2.88 Å", "Voronoi_volume_A3": 13.0}, "guest_to_neighbours_A": {"Cu": [2.52, 2.52, 2.52, 2.56, 2.56, 2.56], "N": [2.53, 2.53, 2.54], "Al": [2.98, 2.99, 2.99]}, "guest_Voronoi_volume_A3": 14.1, "largest_move_of_the_host_A": 0.12, "guest_Bader_charge_e": 0.16, "guest_Hirshfeld_moment_muB": 0.0, "segregation_energy_eV": -0.27}}, {"form": "in place of Cu, 1.0 Å from the plane (the roomiest site)", "such_places_per_nm2": 4.17, "r²SCAN": {"site_without_the_guest": {"neighbours": "1 N at a mean 1.92 Å and 7 Cu at a mean 2.64 Å", "Voronoi_volume_A3": 14.1}, "guest_to_neighbours_A": {"N": [2.12], "Cu": [2.47, 2.55, 2.61, 2.83, 2.84, 2.85, 2.87]}, "guest_Voronoi_volume_A3": 15.4, "largest_move_of_the_host_A": 0.16, "guest_Bader_charge_e": 0.13, "guest_Hirshfeld_moment_muB": 0.0, "segregation_energy_eV": -0.24}}, {"form": "in place of Cu, 2.9 Å from the plane", "such_places_per_nm2": 4.17, "r²SCAN": {"site_without_the_guest": {"neighbours": "11 Cu at a mean 2.52 Å", "Voronoi_volume_A3": 12.1}, "guest_to_neighbours_A": {"Cu": [2.53, 2.55, 2.56, 2.58, 2.59, 2.61, 2.62, 2.67, 2.67, 2.69, 2.76]}, "guest_Voronoi_volume_A3": 13.5, "largest_move_of_the_host_A": 0.24, "guest_Bader_charge_e": -0.12, "guest_Hirshfeld_moment_muB": 0.0, "segregation_energy_eV": -0.21}}, {"form": "in place of Cu, 3.0 Å from the plane", "such_places_per_nm2": 4.17, "r²SCAN": {"site_without_the_guest": {"neighbours": "11 Cu at a mean 2.51 Å", "Voronoi_volume_A3": 11.7}, "guest_to_neighbours_A": {"Cu": [2.52, 2.56, 2.58, 2.58, 2.62, 2.64, 2.66, 2.67, 2.7, 2.73, 2.76, 3.15]}, "guest_Voronoi_volume_A3": 13.9, "largest_move_of_the_host_A": 0.53, "guest_Bader_charge_e": -0.11, "guest_Hirshfeld_moment_muB": 0.0, "segregation_energy_eV": -0.18}}], "lowest_form": {"segregation_energy_eV": {"r²SCAN": -0.35, "PBEsol": -0.38, "RPBE": -0.24}, "agreement": "The methods agree on the sign. In r²SCAN, PBEsol and RPBE the interface binds the guest. They span 0.14 eV, or 37% of the largest."}, "cohesion": {"method": "The cell is parted between its two materials by 13 Å of vacuum, with a dipole correction, and relaxed. The change in the work of separation is the guest's energy on the faces less that in its lowest form at the interface (Rice and Wang's measure), so a positive one strengthens it and a negative one embrittles it. This is ideal brittle parting, with no plasticity, and it matters only as far as the guest gathers there. r²SCAN relaxed 11 forms on the faces, all but one from the potential. Some places that would also draw an added Cu atom out of the perfect crystal aren't counted for an added guest. The two materials stay joined at the cell's second interface.", "lab_check": "This sort missed its lab check, of the sign of a guest's effect on adhesion. With the guest in the lowest form that counted on either face, r²SCAN (in some cases r²SCAN+rVV10) had the right sign in 12 of 13 cases where it lowers a measured adhesion, and in 6 of 11 where it raises one (3 of 11 before we found values on oxides' faces unsound, and stopped counting them). With the guest kept on the wire's face those were 9 of 13 and 9 of 11. Most of the measurements are loose, and a bare face can be far more reactive than a real one.", "doubts": ["Some of these results are doubtful; see the notes after them."], "with_the_guest_on_the_face_of_the_wire": {"form": "in place of Cu, 0.9 Å beneath the outermost plane of the face of Cu, though open to the vacuum", "r²SCAN": {"site_without_the_guest": {"neighbours": "11 Cu at a mean 2.66 Å", "Voronoi_volume_A3": 16.2}, "guest_off_that_site_A": 0.87, "guest_to_neighbours_A": {"Cu": [2.7, 2.75, 2.75, 2.77, 2.77, 2.8, 2.8, 2.84, 2.85, 2.91, 3.11]}, "largest_move_of_the_host_A": 0.32, "guest_Bader_charge_e": -0.06, "guest_Hirshfeld_moment_muB": 0.0, "change_in_work_function_eV": 0.0, "segregation_energy_eV": -0.92}, "PBEsol": {"guest_Hirshfeld_moment_muB": 0.0}, "RPBE": {"guest_Hirshfeld_moment_muB": 0.0}, "change_in_work_of_separation_eV_per_guest": {"r²SCAN": -0.57, "PBEsol": -0.48, "RPBE": -0.54}}, "with_the_guest_on_the_face_of_the_other_material": {"form": "added, 1.7 Å beyond the outermost plane of the face of AlN", "r²SCAN": {"guest_to_neighbours_A": {"N": [2.37, 2.37, 2.48], "Al": [2.8, 2.87, 2.87]}, "largest_move_of_the_host_A": 0.19, "guest_Bader_charge_e": 0.59, "guest_Hirshfeld_moment_muB": 0.1, "change_in_work_function_eV": -0.7}, "PBEsol": {"guest_Hirshfeld_moment_muB": 0.13}, "RPBE": {"guest_Hirshfeld_moment_muB": 0.09}}, "notes_on_the_results": {"doubts": ["Relaxed again without the guest, the host of the form on the Cu ends in another form, 0.58 eV below the clean parted cell in r²SCAN. The guest's energies there count from that host. If it takes that form only once the guest has gone, they're too high by as much.", "In r²SCAN, PBEsol and RPBE, on the faces, the cell without the guest is magnetic, and the guest can change its moments.", "The clean Cu parts more easily within itself, so this isn't where the joint would break, and its own atoms may also gain by staying on the other face.", "So its faces are metastable, and the value of a guest that disturbs them is unsure by up to about 1.5 eV."]}}, "structure": {"about": "The lowest form at the interface, relaxed in r²SCAN, in Å, from the guest outwards. The interface is normal to z.", "cell": [[8.849, 2.19, 0.0], [-6.321, 6.569, 0.0], [0.0, 0.0, 24.717]], "atoms": "Ag 0.00 0.00 0.00; Cu 2.55 0.01 -0.62; Cu -1.28 2.20 -0.62; Cu -1.26 -2.21 -0.62; Cu 1.22 2.30 -0.59; Cu -2.60 -0.09 -0.59; Cu 1.38 -2.21 -0.59; Cu -2.12 1.11 1.44; Cu 0.10 -2.39 1.44; Cu 2.02 1.29 1.44; Cu 1.24 0.74 -2.60; Cu 0.02 -1.45 -2.60; Cu -1.27 0.70 -2.60; N 0.40 -1.73 3.25; N -1.70 0.53 3.25; N 1.31 1.22 3.25; Cu 2.54 -1.45 -2.66; Cu -0.02 2.93 -2.66; Cu -2.53 -1.48 -2.66; Cu -2.52 -2.74 1.41; Cu -1.11 3.56 1.41; Cu 3.64 -0.82 1.41; Al -1.27 -1.18 3.80; Al 1.67 -0.51 3.80; Al -0.38 1.70 3.80; Cu -3.75 2.09 -0.53; Cu -4.03 -0.73 1.46; Cu 1.38 3.85 1.46; Cu 2.65 -3.13 1.46; Cu 3.82 -2.22 -0.58; Cu 2.52 2.94 -2.63; Cu 1.28 -3.65 -2.63; Cu -3.81 0.71 -2.63; Cu 3.79 0.74 -2.66; Cu -1.25 -3.65 -2.66; Cu -2.54 2.91 -2.66; N -2.53 -2.43 3.32; N 3.38 -0.97 3.32; N -0.83 3.42 3.32; Cu 1.26 -0.72 -4.69; Cu -1.26 -0.72 -4.69; Cu 0.00 1.46 -4.69; Cu 5.01 -0.01 -0.58; Cu -5.16 0.01 -0.53; Al 0.82 -3.39 3.90; Al -3.35 1.00 3.90; Al 2.54 2.42 3.90; Cu -5.06 1.46 1.58; Cu 0.01 -2.91 -4.69; Cu 2.52 1.47 -4.69; Cu -2.53 1.46 -4.69; N -4.61 -0.22 3.29; N -3.81 2.69 3.29; Cu 5.05 -1.46 -2.66; N -1.27 -1.20 5.75; N 1.68 -0.49 5.75; N -0.40 1.71 5.75; Al 4.63 0.25 3.89; Al 3.80 -2.67 3.89; Cu 2.52 -2.91 -4.71; Cu -3.79 -0.72 -4.71; Cu 1.26 3.65 -4.71; Cu -2.52 -2.92 -4.72; Cu 3.79 -0.72 -4.71; Cu -1.27 3.65 -4.72; Al 0.41 -1.69 6.36; Al -1.67 0.50 6.36; Al 1.27 1.21 6.36; Cu -6.26 2.27 -0.53; Cu 6.33 -2.15 -0.58; N 0.84 -3.40 5.79; N -3.37 0.99 5.79; N 2.54 2.44 5.79; Cu 0.00 0.00 -6.79; Cu -5.06 1.47 -4.70; Cu -1.26 -2.18 -6.77; Cu 2.52 0.01 -6.77; Cu -1.26 2.18 -6.77; Cu 1.26 -2.18 -6.77; Cu -2.52 0.01 -6.77; Cu 1.27 2.19 -6.77; Al -2.52 -2.42 6.37; Al 3.36 -0.97 6.37; Al -0.83 3.40 6.37; N 4.64 0.25 5.79; N 3.80 -2.67 5.79; N -6.73 1.93 3.29; Al -4.62 -0.23 6.40; Al -3.79 2.69 6.39; Al 6.75 -1.93 3.89; Cu -3.79 2.19 -6.76; Cu 3.79 -2.19 -6.76; Cu -5.06 0.01 -6.76; Cu 5.06 0.01 -6.76; N 0.42 -1.70 8.28; N -1.68 0.50 8.28; N 1.27 1.22 8.28; Cu 0.01 -1.45 -8.87; Cu -1.27 0.73 -8.87; Cu 1.27 0.74 -8.87; N -2.52 -2.42 8.29; N 3.37 -0.97 8.29; N -0.83 3.41 8.29; Al -1.26 -1.20 8.88; Al 1.69 -0.48 8.88; Al -0.41 1.71 8.88; N 6.75 -1.94 5.79; Cu -2.51 -1.45 -8.82; Cu 2.52 -1.45 -8.82; Cu 0.00 2.91 -8.82; Al -6.74 1.95 6.39; N -4.63 -0.23 8.30; Cu -6.31 2.20 -6.76; N -3.79 2.69 8.30; Cu 6.33 -2.19 -6.76; Al 0.84 -3.40 8.89; Al -3.36 0.98 8.89; Al 2.53 2.44 8.89; Cu -1.24 -3.65 -8.81; Cu -2.54 2.92 -8.81; Cu 3.80 0.75 -8.81; Cu 1.27 -3.65 -8.82; Cu -3.79 0.74 -8.83; Cu 2.54 2.93 -8.82; Al 3.80 -2.67 8.89; Al 4.64 0.25 8.89; Cu 5.06 -1.45 -8.78; N -6.74 1.95 8.30; N -1.26 -1.20 10.80; N 1.68 -0.49 10.80; N -0.41 1.71 10.80; Cu -1.25 -0.74 -10.98; Cu 1.29 -0.71 -10.98; Cu -0.02 1.48 -10.98; Cu 0.00 -2.93 -10.94; Al 6.75 -1.94 8.89; Cu -2.54 1.48 -10.94; Cu 2.55 1.47 -10.94; N 0.85 -3.40 10.80; N -3.37 0.98 10.80; N 2.53 2.44 10.80; Cu -2.52 -2.93 -10.83; Cu 3.81 -0.71 -10.83; Cu -1.27 3.67 -10.83; Cu -3.77 -0.73 -10.89; Cu 2.53 -2.89 -10.89; Cu 1.25 3.65 -10.89; Al 0.41 -1.70 11.44; Al -1.68 0.51 11.44; Al 1.28 1.22 11.44; N 4.63 0.25 10.81; N 3.80 -2.68 10.81; Al -2.53 -2.41 11.43; Al 3.36 -0.98 11.43; Al -0.82 3.41 11.43; Cu -5.05 1.47 -10.96; Al -3.79 2.67 11.45; Al -4.64 -0.23 11.45; N 6.75 -1.93 10.81; Al -6.73 1.96 11.45"}, "notes_on_the_results": {"doubts": ["A form that counts at the interface moves three or more of the host's atoms by over 0.6 Å in this narrow cell, so its energy may depend on the coverage. "]}, "run_times": ["relaxations with the learned potential PET-MAD, which propose the guest's sites, 3 runs (108 to 160 atoms): 132 to 368 s each on 16 vCPUs (AMD EPYC, Intel Xeon).", "r²SCAN relaxation, 18 runs (108 to 161 atoms): 95 to 1,542 s each on 8 vCPUs (AMD EPYC, AMD EPYC 9755, Intel Xeon).", "r²SCAN single point, with a search for lower electronic states, in the DFT code, 2 runs (108 to 160 atoms): 36 to 134 s each on one H200.", "r²SCAN single point, with a search for lower electronic states, in the DFT code, 8 runs (108 to 160 atoms): 680 to 2,389 s each on 16 vCPUs (AMD EPYC, Intel Xeon).", "PBEsol stresses of the perfect crystal, for its lattice, in the DFT code (1 atoms): 4 s on 16 vCPUs (AMD EPYC).", "PBEsol single point, with a search for lower electronic states, in the DFT code, 2 runs (108 to 160 atoms): 367 to 1,507 s each on 16 vCPUs (AMD EPYC, Intel Xeon).", "PBEsol single point, with a search for lower electronic states, in the DFT code, 3 runs (108 to 160 atoms): 22 to 120 s each on one H200.", "RPBE stresses of the perfect crystal, for its lattice, in the DFT code (1 atoms): 5 s on 16 vCPUs (AMD EPYC).", "RPBE single point, with a search for lower electronic states, in the DFT code, 2 runs (108 to 160 atoms): 416 to 814 s each on 16 vCPUs (AMD EPYC, Intel Xeon).", "RPBE single point, with a search for lower electronic states, in the DFT code, 6 runs (108 to 161 atoms): 30 to 129 s each on one H100.", "RPBE single point, with a search for lower electronic states, in the DFT code, 2 runs (160 atoms): 37 to 138 s each on one H200.", "r²SCAN relaxation (160 atoms): 32 s on one H200.", "r²SCAN relaxation, 17 runs (160 to 161 atoms): 673 to 3,239 s each on 16 vCPUs (AMD EPYC, Intel Xeon).", "r²SCAN relaxation (161 atoms): 79 s on one H100.", "r²SCAN single point, with a search for lower electronic states, in the DFT code, 6 runs (160 to 161 atoms): 134 to 166 s each on one H100.", "PBEsol single point, with a search for lower electronic states, in the DFT code, 5 runs (160 to 161 atoms): 91 to 153 s each on one H100."]}